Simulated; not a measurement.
{"film": "amorphous In–Ga oxide (In:Ga = 3:1)", "defect": "one added H", "method": "Plane-wave PAW DFT in VASP 6.6.1, with the potentials In_d, Ga_d_GW, Zn, O and H, at 450 eV, in a periodic amorphous cell of about 72 metal atoms, made self-consistent at the one k-point (¼, ¼, ¼). Each run begins with a rough one in PBEsol, which in a charged cell gives a BRMIX warning, as it starts from neutral atoms. Every run is a single point at a structure that r²SCAN relaxed in our DFT code, in a cell that a learned potential had quenched. A defect's structure is a minimum from a search about one site. It needn't be the lowest there, nor its charge the stable one. The cell has one defect for about 100 O, and a uniform background cancels any charge. Its O are matched to the perfect film's by the least movement, which also names any vacant site, and a distance from the defect is from the nearest of that site and its H. r²SCAN and LAK are meta-GGAs, and HSE06 is a screened hybrid. A shift is a core electron's binding energy, as XPS sees it, less its element's mean in the perfect cell. An initial-state shift has no hole, and is that of the depth of r²SCAN's 1s level, for the metals too. A shift with the hole comes from the cost in total energy of taking an electron from one atom's O 1s, In 3d, Ga 2p or Zn 2p shell and out of the cell, while the valence electrons relax, without spin, and the atoms and the other core electrons are held. That cost less the 1s level's depth is set against its mean over eight O, or two atoms of that metal, drawn at random from the perfect cell, and the difference is added to the initial-state shift. A defect's cell is aligned with the perfect one on the levels of the half of the atoms that lie furthest from the defect. The atoms described are any hydroxyl's O, the nearest metal to any H on metal and, where electrons are trapped, the nearby metal or pair of metals whose spheres gain most s electrons in r²SCAN. Beside an H, those must also match the metals that hold the electrons in our DFT code. If that leaves no O or no metal, the most changed one is added, which is that within 4 Å whose 1s level the defect moves most, up or down. In, Ga and Zn count as bonded to O within 2.65, 2.35 and 2.5 Å, and to H within 2.45, 2.2 and 2.25, and H to O within 1.3.", "film's_making": "The film is modelled by 8 cubic, periodic and stoichiometric cells of 180 atoms, with no surface and no hydrogen of their own. A learned potential cooled each from a melt, at 10 K/ps from 1,900 to 700 K, at no pressure. r²SCAN relaxed the cells to zero pressure, though a cube keeps a shear stress of about 1 GPa, and aged them: it put a vacancy (neutral, and +2) or a proton at each O, or a hydride beside each metal atom, relaxed, undid that and relaxed again, and kept any form that was over 0.04 eV lower with no O–O or metal–metal bond. A wider search can still find lower ones. A sputtered or ALD film isn't made so, and its structure may differ.", "known_errors": "An initial-state shift can have the wrong sign beside a defect: in our first 450 or so defects, r²SCAN's hole added 0.4 to 1.0 eV at a hydroxyl, and took 0.3 to 1.0 eV from a metal with trapped electrons, 0.2 ± 0.1 from a hydride's metal and 0.1 ± 0.2 from an O beside a vacancy. Beside a charged defect that was alone, with no free carriers, the shifts would be roughly 0.2 eV higher for each positive charge and lower for each negative one, which can be 100% of them, and that isn't added. The few drawn atoms leave the zero of the shifts with a hole unsure by about 0.04 eV, or 8% of a shift of 0.5 eV. In five defects' cells, a cutoff of 600 eV or four k-points moved r²SCAN's shifts by at most 0.01 eV, or 2% of their mean size. Between gases, such shifts were within about 5% of those of PySCF with all electrons, though each metal had only two or three gases. No larger cell was tried, and no second code has repeated a film.", "lab_check": "Against hydroxyls' measured O 1s shifts in eight crystalline hydroxides and oxyhydroxides, r²SCAN's were 14% (0.16 eV) off on average, mostly too small, which passes our bar of 25%. LAK's and HSE06's were 12% off. In amorphous InGaZnO₄, ZnGa₂O₄ and ZnAl₂O₄, seven separations of O 1s from a metal's line, less the same in that metal's own oxide, were 92% (0.23 eV) off in r²SCAN, which misses that bar, though the sources themselves scatter by 0.1 to 0.3 eV. The shifts of metal–metal bonds in GaSe and InSe had the right sign and were 33% too small, but are too few for a test. No shift at a vacancy or a hydride was checked.", "series": "XPS shifts: added H atoms in amorphous In–Ga oxide (In:Ga = 3:1)", "cell": {"name": "cell 2, site 74", "atoms_with_no_defect": "In54 Ga18 O108", "side_Å": 13.36, "film's_density_g/cm³": 6.51}, "charge": "+1", "hydrogen_is": "a hydroxyl", "atoms_within_4_Å_of_the_defect_or_described_below,_by_their_numbers_in_this_cell,_xyz_in_Å": "H 180: 0.00 0.00 0.00; O 102: -0.06 0.70 0.67; O 111: -0.77 -1.29 -1.77; O 86: 0.23 -2.67 0.46; In 37: -0.43 0.25 2.72; O 75: 0.69 1.01 -2.57; Ga 60: 1.58 2.12 1.08; O 93: 2.35 -1.28 -1.03; In 11: -1.42 2.47 0.38; O 175: 2.83 0.68 1.07; O 157: 0.56 3.04 -0.25; In 7: -2.58 -0.34 -1.72; O 90: -3.04 -0.62 0.33; In 13: 1.08 -1.18 -2.69; O 74: -2.22 1.78 -1.50; Ga 65: 2.05 -2.59 0.22; O 125: -2.31 1.56 2.12; In 34: -1.23 -3.17 -0.96; O 131: 0.69 2.18 2.75; O 164: -1.14 -1.66 3.00; Ga 59: 3.72 0.03 -0.48; O 158: 1.52 -0.35 3.49; Ga 61: 2.21 2.01 -2.53", "about_this_form": ["The film doesn't go back once this defect is undone, so its changes include a lasting rearrangement."], "atoms": [{"line": "O 1s of atom 102", "is": "a hydroxyl's O", "neighbours_(and_how_many_O_each_metal_has)": "In at 2.13 Å (6 O), Ga at 2.20 Å (5 O), In at 2.25 Å (5 O); H at 0.972 Å", "from_the_defect_Å": 0.97, "in_the_perfect_film": "In at 2.06 Å (4 O), In at 2.09 Å (6 O), Ga at 2.18 Å (5 O), In at 2.22 Å (5 O)", "moved_from_there_Å": 0.2, "initial-state_shift_in_r²SCAN_eV": 0.81, "of_which_the_change_from_the_perfect_film_eV": 0.6, "shift_with_the_hole_eV": {"r²SCAN": 1.56, "LAK": 1.67, "HSE06": 1.57}}, {"line": "Ga 2p of atom 61", "is": "the most changed metal within 4 Å", "neighbours": "O at 1.81, 1.82, 1.85 and 1.91 Å; nearest metal In at 3.05 Å", "from_the_defect_Å": 3.91, "in_the_perfect_film": "O at 1.81, 1.84, 1.86 and 1.91 Å; nearest metal Ga at 3.04 Å", "moved_from_there_Å": 0.13, "initial-state_shift_in_r²SCAN_eV": 0.21, "of_which_the_change_from_the_perfect_film_eV": -0.18, "shift_with_the_hole_eV": {"r²SCAN": 0.18, "LAK": 0.2, "HSE06": 0.19}}], "other_atoms_within_4_Å": {"columns": "the atom (and its neighbours), its distance from the defect in Å, its initial-state shift in r²SCAN, and the change in that from the perfect film, in eV", "rows": ["O 111 (In3) 2.32 -0.17 -0.24", "O 86 (In2Ga) 2.72 -0.23 -0.09", "In 37 (6 O) 2.76 -0.20 0.03", "O 75 (In2Ga) 2.85 0.12 -0.29", "Ga 60 (5 O) 2.86 0.14 0.03", "O 93 (InGa2) 2.87 0.04 -0.01", "In 11 (5 O) 2.88 0.46 0.05", "O 175 (InGa3) 3.10 0.19 0.03", "O 157 (InGa2) 3.10 0.25 0.12", "In 7 (5 O, was 4 O) 3.12 0.56 0.02", "O 90 (In2Ga) 3.12 0.08 -0.13", "In 13 (6 O) 3.12 -0.06 -0.11", "O 74 (In4) 3.21 0.94 0.34", "Ga 65 (4 O) 3.31 -0.28 -0.07", "O 125 (In3Ga) 3.50 0.33 0.04", "In 34 (5 O) 3.53 0.09 0.08", "O 131 (In3Ga) 3.58 0.11 0.03", "O 164 (In3) 3.62 -0.56 0.04", "Ga 59 (5 O) 3.76 -0.24 -0.04", "O 158 (In3Ga) 3.83 -0.18 0.01"]}, "initial-state_shifts_in_r²SCAN_of_the_cell's_107_O_other_than_a_hydroxyl's": {"mean_change_from_the_perfect_film_of_the_12_within_4_Å_eV": -0.01, "greatest_eV": {"here": 0.94, "at_the_same_sites_in_the_perfect_film": 0.83}, "number_over_+0.8_eV": {"here": 2, "at_the_same_sites_in_the_perfect_film": 1}}, "rough_addition_to_the_shifts_beside_the_defect_if_it_were_alone,_with_no_background_or_free_carriers,_as_a_point_charge_in_the_film's_calculated_static_permittivity_eV": 0.17, "mean_seconds_for_one_hole_on_16_vCPUs,_with_the_last_two_starting_from_r²SCAN's_orbitals": {"the start in PBEsol": 312, "r²SCAN": 439, "LAK": 616, "HSE06": 2439}, "run_times": ["r²SCAN ground state, with core levels and field gradients, in VASP, 2 runs (180 to 181 atoms): 679 to 739 s each on 16 vCPUs (AMD EPYC, Intel Xeon).", "single points with a core hole in r²SCAN, then LAK, then HSE06, in VASP, 2 runs (181 atoms): 3,253 to 4,364 s each on 16 vCPUs (AMD EPYC, Intel Xeon).", "LAK ground state, with core levels and field gradients, in VASP (181 atoms): 875 s on 16 vCPUs (Intel Xeon).", "HSE06 ground state, with core levels and field gradients, in VASP (181 atoms): 2,214 s on 16 vCPUs (Intel Xeon)."]}